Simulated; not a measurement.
{"formula": "CoTiF6", "space_group": "R-3", "property": "refractive index and optical absorption", "method": {"name": "r²SCAN+U by independent particles, moved to HSE06's gap, without excitons, local fields, phonons or spin–orbit coupling", "program": "dft", "known_error": "We have no test on magnets, and in our tests on 54 other crystals with direct gaps over 1.2 eV, it missed the refractive index measured below the gap by 3% on average."}, "notes": ["In a magnet one shift for all transitions is crude, and those within an ion's own shell, which colour many such crystals, are missing.", "The onsets share the error of HSE06's gap. In our tests on 44 magnetic insulators of 3d metals, HSE06 missed the measured gap, mostly an edge of absorption, by 0.7 eV on average, and was usually too wide.", "The remaining notes are on the crystal's structure and ground state.", "In our tests on five chlorides and bromides, the gap in r²SCAN with a U was up to 1.5 eV too narrow. We have tested no fluoride, whose gap may be several eV too narrow.", "r²SCAN+U can choose the wrong magnetic order, or give one to a crystal that really has none."], "caution": "Some of these results are doubtful; see the notes after them.", "structure": {"cell": {"a": 5.193, "c": 13.442}, "sites": [["Co", "3a", 0, 0, 0], ["Ti", "3b", 0, 0, 0.5], ["F", "18f", -0.0517, 0.2656, 0.4195]], "relaxed_in": "r²SCAN+U (U = 2.3 eV on Co and 1.4 eV on Ti)", "starting_structure": "a calculated one from the Open Quantum Materials Database"}, "values": {"refractive_index_at_long_wavelengths": 1.61, "electronic_permittivity": 2.6, "refractive_index_at_589_nm": 1.64, "refractive_index_at_589_nm_by_polarisation": {"across c": 1.64, "along c": 1.65}, "birefringence_at_long_wavelengths": 0.004, "birefringence_at_589_nm": 0.005, "abbe_number": 27, "onset_of_direct_absorption_at_1_per_μm_eV": 3.96, "onset_above_band_gap_eV": 0.02, "onset_of_direct_absorption_at_10_per_μm_eV": 4.01, "direct_absorption_at_589_nm_per_μm": 0, "efficiency_of_an_ideal_solar_cell_0.5_μm_thick_by_direct_absorption_percent": 0.0}, "ground_state": {"method": "r²SCAN+U", "program": "dft", "energy_above_hull_meV_per_atom": 0, "magnetic_order": "antiferromagnetic"}, "notes_on_the_results": {"notes": ["Every transition is moved up by 0.90 eV, which makes the least direct gap 3.96 eV, as in HSE06. The band gap in HSE06 is 3.93 eV, and without phonons nothing is absorbed between the two.", "The transition across r²SCAN+U's least direct gap is forbidden or nearly so: its Kane energy 2|p|²/m is under 0.01 eV. The first transition at that point whose mean Kane energy is 1 eV or more lies 3.03 eV higher. But absorption is strong just above that gap, so the transition across the least direct gap doesn't describe the edge.", "The polarisations' onsets lie close together: their spread, from where one reaches 1 per μm to where all do, is 0.01 eV.", "Up to 11 eV, the mean ε₂, smoothed by 0.1 eV, has 7 peaks, of which the lowest in energy and the most prominent are 1.3 at 4.1 eV, 1.4 at 5.2 eV, 5.5 at 7.0 eV and 2.6 at 10.7 eV.", "The order of its spins splits polarisations that the given structure makes alike, so the spread of the onsets is unsure, and the birefringence may owe something to that order."]}, "run_times": {"this_property": ["HSE06 single point with band energies (16 atoms, 24 k-points, bands at 4 k-points, spin-polarised): 40 s on 16 vCPUs (AMD EPYC).", "r²SCAN+U single point with independent-particle optics (16 atoms, 256 k-points, 138 bands, k·p interpolation between the k-points, spin-polarised): 86 s on 16 vCPUs (AMD EPYC).", "r²SCAN+U single point with independent-particle optics (16 atoms, 256 k-points, 1 k-point for the optics, 45 empty bands, spin-polarised): 47 s on 16 vCPUs (AMD EPYC).", "Together these used 46 vCPU-minutes."]}}